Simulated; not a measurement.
{"formula": "BaSc2Si3O10", "space_group": "P2_1/m", "property": "quasiparticle band gap", "method": {"name": "G₀W₀ from r²SCAN, without phonons or spin–orbit coupling, but for the values that name the coupling", "program": "dft", "known_error": "In our tests on 11 crystals to which it gave over 7 eV, G₀W₀ from r²SCAN missed the measured band gap by 0.45 eV on average and by up to 0.9, and was too wide in all five oxides and too narrow in three of four fluorides."}, "notes": ["For the gap with spin–orbit coupling, each band edge is moved as the coupling moves it in r²SCAN.", "Excitons absorb light below this gap: by some tens of meV in a covalent semiconductor, by up to several tenths of an eV in an oxide, and by 1 to 4 eV where molecular ions or separate groups, such as NO₂⁻ or VO₄³⁻, hold them.", "The DFT code gives the quasiparticle levels, and our own scripts extrapolate them in plane waves and k-points and interpolate them onto a denser mesh of k-points.", "Coordinates of k are in the reciprocal axes of the conventional cell."], "caution": "Some of these results are doubtful; see the notes after them.", "structure": {"cell": {"a": 5.281, "b": 11.948, "c": 6.602, "beta": 107.19}, "sites": [["Ba", "2e", 0.2396, 0.25, 0.4758], ["Sc", "4f", 0.1518, 0.6018, 0.1777], ["Si", "2e", 0.427, 0.25, 0.0121], ["Si", "4f", 0.3028, 0.5537, 0.7104], ["O", "2e", 0.1238, 0.25, 0.8614], ["O", "2e", 0.6539, 0.25, 0.8928], ["O", "4f", 0.102, 0.5424, 0.8577], ["O", "4f", 0.1482, 0.6116, 0.4865], ["O", "4f", 0.4566, 0.0608, 0.6989], ["O", "4f", 0.4587, 0.1424, 0.1686]], "relaxed_in": "r²SCAN", "starting_structure": "a measured one from the Crystallography Open Database"}, "values": {"band_gap_eV": 8.31, "gap_type": "indirect, but nearly direct", "valence_top_at": "Γ", "conduction_bottom_at": "near k = (0.25, 0.17, −0.08)", "least_direct_gap_eV": 8.36, "least_direct_gap_at": "Γ", "numerical_error_eV": 0.07, "quasiparticle_weight_at_valence_top": 0.79, "quasiparticle_weight_at_conduction_bottom": 0.8, "gap_between_the_same_states_in_r²SCAN_eV": 5.46, "gap_between_the_same_states_with_bare_exchange_eV": 18.0, "band_gap_with_spin_orbit_eV": 8.31, "least_direct_gap_with_spin_orbit_eV": 8.36}, "ground_state": {"method": "r²SCAN", "program": "dft", "energy_above_hull_meV_per_atom": 0, "band_gap_eV": 5.42, "magnetic_order": "none"}, "notes_on_the_results": {"notes": ["Those differ slightly, which adds to the error of any difference between the runs, and can by itself fail a check.", "Other k-points, in another valley or along a flat band, lie so near an edge in energy that whether the gap is direct is too close to tell. Taken at face value, the valence band is 0.02 eV lower at a point near k = (0.03, 0, 0.25) than at Γ, and the conduction band is 0.02 eV higher at the zone-boundary point k = (0.5, 0, 0) than at a point near k = (0.25, 0.17, −0.08).", "In r²SCAN the conduction-band bottom is at the zone-boundary point k = (0.5, 0, 0), where G₀W₀'s band is too near its own bottom to tell which is lower.", "On 16 k-points, with the screening and the empty bands cut off at 100 eV, G₀W₀'s gap is an unconverged 8.06 eV. Extrapolating the mesh, from 8 and 16 points, changes that by 0.00 eV. Extrapolating the basis, by runs with harder PAW files and cutoffs of up to 260 eV on a coarser mesh, and by a remainder that is fitted to higher cutoffs in small cells, changes it by +0.24 eV. An edge lies between the mesh's points, where the correction is interpolated. The numerical error is about ±0.07 eV, mostly from the basis.", "Leaving out phonons usually makes so wide a gap wider than the real one, but G₀W₀ itself can fall short here, and the two errors then partly cancel: against measured gaps with the phonons' narrowing removed, G₀W₀ from r²SCAN was 0.3 eV too narrow in MgO and 0.9 in LiF.", "Spin–orbit coupling changes r²SCAN's gap by under 0.02 eV."]}, "run_times": {"this_property": ["G₀W₀@r²SCAN quasiparticle energies with their ground state, 2 runs (32 atoms, 1,008 bands, 100 eV screening cutoff): 33 s (8 k-points) and 50 s (16 k-points) on 16 vCPUs (AMD EPYC).", "G₀W₀@r²SCAN quasiparticle energies with their ground state (32 atoms, 4 k-points, 1,008 bands, 100 eV screening cutoff): 2.3 min on 4 vCPUs (Intel Xeon).", "G₀W₀@r²SCAN quasiparticle energies with their ground state, 2 runs (32 atoms, 4 k-points): 4.0 min (1,076 bands, 105 eV screening cutoff) and 9.2 min (2,019 bands, 165 eV screening cutoff) on 16 vCPUs (AMD EPYC).", "G₀W₀@r²SCAN quasiparticle energies with their ground state (32 atoms, 4 k-points, 3,893 bands, 260 eV screening cutoff): 43 min on 60 vCPUs (Intel Xeon).", "r²SCAN single point with band energies (32 atoms, 24 k-points, bands at 5 k-points): 36 s on 4 vCPUs (Intel Xeon).", "r²SCAN+SOC single point with band energies (32 atoms, 24 k-points, with a search for the band edges over many further k-points): 24 s on 16 vCPUs (AMD EPYC).", "Together these used 47 vCPU-hours."]}}